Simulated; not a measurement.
{"formula": "MnFeRh14", "space_group": "P4/mmm", "property": "Bader charges", "method": {"name": "r²SCAN, with Bader's analysis of the density", "program": "our DFT code", "known_error": "In our tests on over 100 crystals, our DFT code's and VASP's mean charges of an element differed by 0.01 e in the median, and by about 0.3 e at most, in perchlorates, where our DFT code's match a calculation with all the electrons."}, "notes": ["Sites are numbered by element in the order of the structure's list, and are given only where an element's atoms differ by 0.05 e or more.", "A Bader charge is not an oxidation state: in a salt it's usually smaller, and in an alloy it also counts how the atoms share the space.", "Our own script averages the atoms' charges, and gives any maximum of the density on a bond between two like atoms of a non-metal or metalloid to those atoms.", "Electrons between the atoms, as in an electride, count as an atom's unless the density has a maximum there.", "The remaining notes are on the crystal's structure and ground state.", "r²SCAN puts the magnetic metals Cr, Fe and Co too low in energy beside many of their compounds, so one that has been made can seem unstable, most of all where that element is among its competing phases.", "r²SCAN can give a metal moments that are too large, or that the real one lacks, and can choose the wrong order."], "structure": {"cell": {"a": 5.364, "c": 7.599}, "sites": [["Mn", "1a", 0, 0, 0], ["Fe", "1c", 0.5, 0.5, 0], ["Rh", "1b", 0, 0, 0.5], ["Rh", "1d", 0.5, 0.5, 0.5], ["Rh", "2e", 0, 0.5, 0.5], ["Rh", "2f", 0, 0.5, 0], ["Rh", "8r", 0.2509, 0.2509, 0.2502]], "relaxed_in": "r²SCAN", "starting_structure": "a calculated one from the Alexandria database"}, "values": {"mean_charges_e": {"Mn": 0.9, "Fe": 0.77, "Rh": -0.12}, "charges_of_unlike_sites_e": {"Rh1": 0.02, "Rh2": 0.03, "Rh3": -0.03, "Rh4": -0.26, "Rh5": -0.14}, "mean_basin_volumes_Å3": {"Mn": 9.8, "Fe": 10.0, "Rh": 14.2}}, "ground_state": {"method": "r²SCAN", "program": "our DFT code", "energy_above_hull_meV_per_atom": 23, "magnetic_order": "antiferromagnetic"}, "run_times": {"this_property": ["Our DFT code, r²SCAN single point with Bader charges (32 atoms, 600 k-points, spin-polarised): 6.8 min on 16 vCPUs (Intel Xeon)."]}}